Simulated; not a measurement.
{"formula": "Ba2Pt2Zn", "space_group": "Fdd2", "property": "plasma frequency and Fermi velocity", "method": {"name": "r²SCAN", "program": "The DFT code and BoltzTraP2 26.3.1", "known_error": "In our tests on 28 metals, its plasma frequencies missed the measured ones by 13% in the median and were mostly too high, most of all in the magnets Fe and FeSn, at 1.7 and 2.6 times the measured."}, "notes": ["BoltzTraP2 interpolated the bands from 372 irreducible k-points. The sums over the Fermi surface are at 300 K, without spin–orbit coupling. The plasma frequency is Drude's, unscreened. All electrons are taken to have one mean free path λ, which isn't calculated. Correlations that make electrons heavier are left out."], "structure": {"cell": {"a": 10.298, "b": 16.367, "c": 6.171}, "sites": [["Ba", "16b", 0.0797, 0.2001, 0], ["Pt", "16b", 0.0893, 0.1276, 0.5034], ["Zn", "8a", 0, 0, 0.284]], "relaxed_in": "r²SCAN", "starting_structure": "a calculated one, made by putting other elements into a structure from the Materials Project or the Crystallography Open Database and relaxing it with the learned potential PET-OMat"}, "values": {"plasma_frequency_eV": 2.36, "rms_fermi_velocity_1e5_m_per_s": 3.61, "resistivity_times_mean_free_path_1e-16_ohm_m2": 34.0, "lowest_plasma_frequency_eV": 2.03, "highest_plasma_frequency_eV": 2.74, "resistivity_times_mean_free_path_along_best_axis_1e-16_ohm_m2": 26.1, "resistivity_times_mean_free_path_along_worst_axis_1e-16_ohm_m2": 45.7}, "ground_state": {"method": "r²SCAN", "program": "dft", "energy_above_hull_meV_per_atom": 46, "magnetic_order": "none"}, "notes_on_the_results": {"notes": ["The plasma frequency is 2.74 eV along a, 2.26 along c and 2.03 along b, with a root mean square of 2.36. On their own k-mesh, these sums have 0.43 states per eV and atom at the Fermi level.", "The resistivity times λ is 26.1 × 10⁻¹⁶ Ω m² along a, 35.6 along c and 45.7 along b, with a harmonic mean of 34.0."]}, "run_times": {"this_property": ["r²SCAN single point with band energies, 5 runs (10 atoms, 192 k-points): from 14 s (bands at 60 k-points) to 43 s (bands at 320 k-points) on 16 vCPUs (AMD EPYC), summing to 2.5 min.", "BoltzTraP2, band interpolation and Boltzmann transport, 3 runs (10 atoms, 5 bands): from 3 s (60 irreducible k-points) to 4 s (372 irreducible k-points) on 4 vCPUs (AMD EPYC), summing to 10 s.", "Together these used 41 vCPU-minutes."]}}